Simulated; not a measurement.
{"formula": "HfCo6Al5", "space_group": "Cmmm", "property": "Bader charges", "method": {"name": "r²SCAN, with Bader's analysis of the density", "program": "our DFT code", "known_error": "In our tests on over 100 crystals, our DFT code's and VASP's mean charges of an element differed by 0.01 e in the median, and by about 0.3 e at most, in perchlorates, where our DFT code's match a calculation with all the electrons."}, "notes": ["Sites are numbered by element in the order of the structure's list, and are given only where an element's atoms differ by 0.05 e or more.", "A Bader charge is not an oxidation state: in a salt it's usually smaller, and in an alloy it also counts how the atoms share the space.", "Our own script averages the atoms' charges, and gives any maximum of the density on a bond between two like atoms of a non-metal or metalloid to those atoms.", "Electrons between the atoms, as in an electride, count as an atom's unless the density has a maximum there.", "The values leave out spin–orbit coupling.", "The remaining notes are on the crystal's structure and ground state.", "r²SCAN puts the magnetic metals Cr, Fe and Co too low in energy beside many of their compounds, so one that has been made can seem unstable, most of all where that element is among its competing phases.", "r²SCAN can give a metal moments that are too large, or that the real one lacks, and can choose the wrong order."], "structure": {"cell": {"a": 4.129, "b": 12.391, "c": 5.717}, "sites": [["Hf", "2a", 0, 0, 0], ["Co", "4l", 0, 0.5, 0.261], ["Co", "8n", 0, 0.1695, 0.2569], ["Al", "2d", 0, 0, 0.5], ["Al", "4i", 0, 0.3303, 0], ["Al", "4j", 0, 0.3343, 0.5]], "relaxed_in": "r²SCAN", "starting_structure": "a calculated one from the Alexandria database"}, "values": {"mean_charges_e": {"Hf": 1.41, "Co": -1.77, "Al": 1.84}, "charges_of_unlike_sites_e": {"Co1": -1.73, "Co2": -1.79, "Al1": 1.83, "Al2": 1.79, "Al3": 1.9}, "mean_basin_volumes_Å3": {"Hf": 12.0, "Co": 17.5, "Al": 5.9}}, "ground_state": {"method": "r²SCAN", "program": "our DFT code", "energy_above_hull_meV_per_atom": 42, "magnetic_order": "antiferromagnetic"}, "run_times": {"this_property": ["Our DFT code, r²SCAN single point with Bader charges (12 atoms, 576 k-points, spin-polarised): 1.7 min on 16 vCPUs (AMD EPYC)."]}}